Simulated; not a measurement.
{"formula": "Y3FeGa3Ge2", "space_group": "P-62m", "property": "plasma frequency and Fermi velocity", "method": {"name": "r²SCAN", "program": "The DFT code and BoltzTraP2 26.3.1", "known_error": "In our tests on 28 metals, its plasma frequencies missed the measured ones by 13% in the median and were mostly too high, most of all in the magnets Fe and FeSn, at 1.7 and 2.6 times the measured."}, "notes": ["BoltzTraP2 interpolated the bands from 840 irreducible k-points. The sums over the Fermi surface are at 300 K, without spin–orbit coupling. The plasma frequency is Drude's, unscreened. All electrons are taken to have one mean free path λ, which isn't calculated. Correlations that make electrons heavier are left out.", "These are the figures of the magnetic order that is given, and can change much with that order.", "The remaining notes are on the crystal's structure and ground state.", "r²SCAN puts the magnetic metals Cr, Fe and Co too low in energy beside many of their compounds, so one that has been made can seem unstable, most of all where that element is among its competing phases.", "r²SCAN can give a metal moments that are too large, or that the real one lacks, and can choose the wrong order."], "caution": "Some of these results are doubtful; see the notes after them.", "structure": {"cell": {"a": 6.99, "c": 4.133}, "sites": [["Y", "3f", 0.4054, 0, 0], ["Fe", "1a", 0, 0, 0], ["Ga", "3g", 0.7743, 0, 0.5], ["Ge", "2d", "1/3", "2/3", 0.5]], "relaxed_in": "r²SCAN", "starting_structure": "a calculated one from the Alexandria database"}, "values": {"plasma_frequency_eV": 0.55, "rms_fermi_velocity_1e5_m_per_s": 1.51, "resistivity_times_mean_free_path_1e-16_ohm_m2": 303, "lowest_plasma_frequency_eV": 0.49, "highest_plasma_frequency_eV": 0.64, "resistivity_times_mean_free_path_along_best_axis_1e-16_ohm_m2": 213, "resistivity_times_mean_free_path_along_worst_axis_1e-16_ohm_m2": 384}, "ground_state": {"method": "r²SCAN", "program": "dft", "energy_above_hull_meV_per_atom": 60, "magnetic_order": "antiferromagnetic"}, "notes_on_the_results": {"notes": ["The plasma frequency is 0.49 eV in the ab plane and 0.64 along c, with a root mean square of 0.55. On their own k-mesh, these sums have 0.097 states per eV and atom at the Fermi level.", "The resistivity times λ is 384 × 10⁻¹⁶ Ω m² in the ab plane and 213 along c, with a harmonic mean of 303.", "In this method it has few carriers, whose number rests on a slight overlap of the bands, so these figures are only rough.", "The remaining notes are on the crystal's structure and ground state.", "Against the structure on which the magnetic orders were first compared, the lowest one's relaxation shifts atoms by up to 0.04 Å."]}, "run_times": {"this_property": ["r²SCAN single point with band energies, 10 runs (18 atoms, 135 k-points, spin-polarised): from 32 s (bands at 32 k-points) to 2.8 min (bands at 320 k-points) on 16 vCPUs (AMD EPYC), summing to 19 min.", "BoltzTraP2, band interpolation and Boltzmann transport, 5 runs (18 atoms, 16 bands): from 4 s (32 irreducible k-points) to 17 s (840 irreducible k-points) on 4 vCPUs (Intel Xeon), summing to 37 s.", "Together these used 5.1 vCPU-hours."]}}